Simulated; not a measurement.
{"formula": "V2O3", "space_group": "C2/c", "property": "a first look at the mean thermal expansion and, from orthorhombic up, each axis's", "method": {"name": "quasi-harmonic phonons in a learned potential, starting from the crystal as relaxed in r²SCAN+U (U = 1 eV on V)", "program": "the learned potential PET-OMat", "settings": {"potential": "PET-OMat"}, "run_in": "PET-OMat", "by_quantity": ["bulk modulus: PET-OMat, Reuss's bound at 300 K, on a structure that the potential relaxed and DFT didn't", "Grüneisen parameter: PET-OMat, quasi-harmonic to first order, on a structure that the potential relaxed and DFT didn't, at 300 K", "heat capacity: PET-OMat, quasi-harmonic to first order, at constant pressure, on a structure that the potential relaxed and DFT didn't, at 300 K", "linear thermal expansion: PET-OMat, quasi-harmonic to first order, on a structure that the potential relaxed and DFT didn't, at 300 K; a mean over directions", "mean linear thermal expansion: PET-OMat, quasi-harmonic to first order, on a structure that the potential relaxed and DFT didn't; a mean over directions"], "in_general": "The potential, not DFT, relaxes the crystal, whose phonons are calculated with it pulled and pushed. Grüneisen's relation gives the expansion, at the volume of 0 K. A potential's phonons can change erratically with strain. Which axis expands most is often wrong. The potential gives the forces and stresses. Our own scripts relax the crystal and take its compliance and force constants by finite differences, phonopy interpolates those, and the scripts sum over the modes.", "caveats": ["The phonons are on a dense mesh, with the crystal pulled and pushed a little. The axes are those of its cell in R-3c, with a = 5.15 and c = 14.02 Å. The values along them are very unsure: the length of our pulls alone can part two equivalent directions by 10 × 10⁻⁶/K, as it did when hcp Zr was treated as orthorhombic. It leaves out electrons, spins, defects, melting and other changes of phase, and any anharmonicity beyond the modes' shift with strain.", "This first-order formula was chosen here over the full quasi-harmonic one because it matched measured expansions better, and this crystal may have been among those compared."]}, "structure": {"cell": {"a": 8.631, "b": 5.074, "c": 5.545, "beta": 123.34}, "sites": [["V", "8f", 0.0955, 0.2469, 0.0482], ["O", "4e", 0, 0.0696, 0.25], ["O", "8f", 0.1527, 0.4, 0.7579]], "relaxed_in": "r²SCAN+U (U = 1 eV on V)", "starting_structure": "a measured one from the Crystallography Open Database"}, "values": {"mean_linear_thermal_expansion_at_300_K_by_a_learned_potential_in_10⁻⁶/K": 9.7, "mean_linear_thermal_expansion_from_300_to_1000_K_by_a_learned_potential_in_10⁻⁶/K": 11.6, "mean_Grüneisen_parameter_at_300_K_by_a_learned_potential": 1.84, "thermal_pressure_coefficient_at_300_K_by_a_learned_potential_in_MPa/K": 5.57, "Reuss_bulk_modulus_at_300_K_by_a_learned_potential_in_GPa": "189.0 (and 194.2 at 0 K without vibrations)", "heat_capacity_at_constant_pressure_at_300_K_by_a_learned_potential_in_J/(K·mol_of_atoms)": 20.0, "thermal_expansion_along_a_at_300_K_by_a_learned_potential_in_10⁻⁶/K": 8.4, "thermal_expansion_along_b_at_300_K_by_a_learned_potential_in_10⁻⁶/K": 8.4, "thermal_expansion_along_c_at_300_K_by_a_learned_potential_in_10⁻⁶/K": 12.3}, "notes_on_the_results": {"notes": ["Thermal expansion, quasi-harmonic to first order, in the learned potential PET-OMat, which learned PBE. The potential itself relaxed the crystal, to 10.72 Å³ per atom and space group R-3c, and every value here is for that structure, which DFT didn't relax. The phonons are on a dense mesh, with the crystal pulled and pushed a little. The axes are those of its cell in R-3c, with a = 5.15 and c = 14.02 Å. The values along them are very unsure: the length of our pulls alone can part two equivalent directions by 10 × 10⁻⁶/K, as it did when hcp Zr was treated as orthorhombic. It leaves out electrons, spins, defects, melting and other changes of phase, and any anharmonicity beyond the modes' shift with strain. PET-OMat learned the oxides and fluorides of V with a Hubbard U. PET-OMat takes no spins as input, and learned mostly from parallel ones.", "Structure as PET-OMat, and not DFT, relaxed it: {\"group\": \"R-3c\", \"cell\": {\"a\": 5.147, \"c\": 14.023}, \"sites\": [[\"V\", \"12c\", 0, 0, 0.1487], [\"O\", \"18e\", 0.3026, 0, 0.25]]} Neighbours: V has 6 O (3 at 2.02 and 3 at 2.11 Å) [VO₆ octahedron, angles 80 to 101°]. O has 4 V (2 at 2.02 and 2 at 2.11 Å). The shortest V–V distance is 2.84 Å.", "At 300 K the mean linear coefficient is 9.7 × 10⁻⁶/K: 8.4 across c and 12.3 along c. The mean coefficient is 2.8 at 100 K, 7.5 at 200 K, 10.8 at 400 K, 11.4 at 500 K, 11.9 at 700 K, 12.2 at 1000 K and 12.4 at 1300 K, and averages 11.6 from 300 to 1000 K. The modes and the stiffness are kept as at 0 K, so a real crystal's coefficient usually rises further when hot.", "At 300 K the coefficient is the mean Grüneisen parameter, 1.84, times the heat capacity, 3.02 J/(K cm³), over three times the bulk modulus, 190.6 GPa by Reuss's bound, all at the volume that zero-point motion gives at 0 K. The first two multiply to the thermal pressure coefficient, by which the pressure rises at fixed volume: 5.57 MPa/K.", "The lowest third of the modes, at 203 cm⁻¹ on average and with 72% of their kinetic energy on V, have a Grüneisen parameter of 1.36, and add 2.8 × 10⁻⁶/K to the mean coefficient. For the middle third (329 cm⁻¹, 64% on O) those are 2.15 and 3.9, and for the highest (500 cm⁻¹, 88% on O) 2.15 and 3.0.", "If the cell were held, the thermal pressure would grow by 5.48 across c and 5.70 along c, in MPa/K. The compliances that turn that into strain, at the volume of 0 K, are S₁₁ + S₁₂ = 3.36, S₁₃ = −1.74 and S₃₃ = 5.51 per TPa.", "Zero-point motion changes the static crystal's volume by +0.97%, and warming to 300 K by a further +0.45%. That takes the bulk modulus from the static crystal's 194.2 GPa to 189.0. The heat capacity at 300 K is 19.7 J/(K·mol of atoms) at constant volume, and 20.0 at constant pressure."]}, "run_times": {"this_calculation": ["The learned potential PET-OMat, relaxation (20 atoms): 15 s on 4 vCPUs (AMD EPYC).", "The learned potential PET-OMat, relaxation, and quasi-harmonic phonons in supercells (10-atom unit cell): 65 s on 4 vCPUs (AMD EPYC).", "Together these used 5.3 vCPU-minutes."]}}